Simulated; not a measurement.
{"formula": "K2LiGaF6", "space_group": "Fm-3m", "property": "point defect", "of": {"defect": "K vacancy"}, "method": {"name": "r²SCAN supercell at one k-point, searched from several starting structures in PBEsol, corrected for its size, and set against HSE06's band edges", "program": "VASP 6.6.1, with our DFT code for the band edges and the permittivity, and pydefect 0.10.1 for the correction"}, "notes": ["Charges from +1 to −1 were calculated, in a supercell of 60 atoms whose images lie 9.7 Å apart. There, at one mean-value k-point, away from Γ, VASP relaxed six defect structures with PBEsol, and then, with r²SCAN, the best at each charge that the defect held. A relaxation stops, often at its first step in the second functional, once it is predicted to gain under 4 meV more in the first or 8 meV in the second, and that gain is counted. One that runs out of steps may have up to 50 meV left. The size correction (after Kumagai and Oba) uses a static permittivity of 7.3.", "The remaining notes are on the crystal's structure and ground state.", "The gap of a halide in r²SCAN is typically 25 to 35% too narrow, by our tests."], "caution": "Some of these results are doubtful; see the notes after them.", "structure": {"cell": {"a": 7.926}, "sites": [["K", "8c", 0.25, 0.25, 0.25], ["Li", "4a", 0, 0, 0], ["Ga", "4b", 0.5, 0.5, 0.5], ["F", "24e", 0.2604, 0, 0]], "relaxed_in": "r²SCAN", "starting_structure": "a calculated one from the Materials Project"}, "values": {"stable_charges": null, "transition_levels": null, "formation_energy_with_fermi_level_at_valence_band_top_eV": null, "formation_energy_with_fermi_level_in_mid_gap_eV": null}, "ground_state": {"method": "r²SCAN", "program": "our DFT code", "energy_above_hull_meV_per_atom": 0, "magnetic_order": "none"}, "notes_on_the_results": {"notes": ["The band edges are HSE06's, by our DFT code, 9.0 eV apart. Aligned by the mean electrostatic potential, HSE06's valence-band top lies 1.11 eV below r²SCAN's, and its conduction-band bottom 0.34 eV above r²SCAN's, whose gap is 7.58 eV with the supercell's settings. Unless it is said below, a deep level stays put while those edges move, so its depth changes by that edge's shift.", "The defect's levels aren't settled, since at a charge of +1 a run didn't finish or didn't settle.", "The study goes on without counting those runs of the defect, so none of the numbers below is settled. That leaves no calculated state at a charge of +1, though one there may be stable. It may lie far lower, so any formation energy below may be far too high, and any charge beyond those that were calculated is a guess. As the Fermi level rises through the gap, the defect's charge goes from 0 to −1. (0/−1) lies 2.30 eV above the valence-band top and 6.73 eV below the conduction-band bottom: its hole traps itself on a single F (one with 1 Ga, 3 K and 1 Li neighbours). That comes from the closed shell's own orbital, counted from the band edge, which avoids the self-interaction that spreads such a carrier. This level moves with that edge, so HSE06's shift is no part of its depth.", "At a charge of −1, its 12 nearest F (at first 2.80 Å away) move about 0.05 Å outwards. At a charge of 0 the defect has the trapped hole. 93% of its orbital is on one F. The F's bond to Ga, of 1.89 Å, lengthens by 0.42 Å, its bond to Li, of 1.99 Å, lengthens by 0.12 Å, and its 3 bonds to K, of 2.75 to 2.77 Å, lengthen by between 0.11 and 0.31 Å. The F moves 0.28 Å relative to those neighbours.", "Formation energy, not settled: −1.08 eV with the Fermi level in mid-gap (1.14 eV at the valence-band top and −5.59 eV at the conduction-band bottom), under the conditions of growth that favour the defect most, with a chemical potential, counted from the element at 0 K, of −5.47 eV for K, in equilibrium with F₂ gas at 1000 K and 1 bar and solid LiGaF₄ (structure by analogy). Under the conditions that favour it least, it costs 3.99 eV more. Where the energy is below zero, the defect would form until it had moved the Fermi level.", "At a charge of 0 the defect can capture an electron from the conduction-band bottom, which frees 6.73 eV. Its luminescence isn't settled, since its levels aren't, so these numbers are only for information. The atoms then move, by 3.3 amu^½ Å in mass-weighted distance, and give 2.22 eV to phonons, so the emission peaks at 4.51 eV. Of that relaxation, 0.75 eV is the correction for the cell's size, mostly for the ions' polarisation beyond it. The motion and its forces are only those within the cell. By the forces that set off that motion, the phonons' mean energy is 40 meV, and so the Huang–Rhys factor is 55. That makes the band 0.70 eV wide at half its height in the cold, and 0.87 eV at 300 K. The two states' parabolas cross 2.3 eV up, which is the classical barrier to capture without light. Any error in HSE06's gap passes into these energies.", "At a charge of +1 at least one starting structure didn't settle, or rearranged the whole cell, and is left out."], "on_the_method": {"known_error": "This sort of defect wasn't checked systematically, but donors' levels deeper than 0.1 eV were 0.4 eV from measured ones on average, and anion vacancies' 0.6 eV; formation energies were 0.5 eV off for Schottky and Frenkel pairs, nearly all in halides, and a like calculation of neutral oxygen vacancies was 0.8 eV off."}}, "run_times": {"this_property": ["Our DFT code, r²SCAN single point (10 atoms, 4×4×4 k-mesh): 4 s on 4 vCPUs (Intel Xeon 6975P-C).", "Our DFT code, HSE06 single point (10 atoms, 4×4×4 k-mesh): 14 s on 16 vCPUs (Intel Xeon).", "Our DFT code, r²SCAN single point with band energies (10 atoms, 5×5×5 k-mesh, bands at 4 k-points): 8 s on 4 vCPUs (Intel Xeon).", "Our DFT code, r²SCAN DFPT Γ-point phonons, permittivity and Born charges with their ground state (10 atoms, 4×4×4 k-mesh, further k-points of its own for the field's response): 56 s on 4 vCPUs (Intel Xeon).", "pydefect, finite-size charge corrections, 10 runs: 2 to 3 s each on 4 vCPUs (Intel Xeon), summing to 23 s.", "Its runs, timed or not, include those on the perfect crystal, and any on an element, but not those behind its hull of competing phases."]}}